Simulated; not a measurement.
{"formula": "Zr6Co5Ru", "space_group": "Cmmm", "property": "Bader charges", "method": {"name": "r²SCAN, with Bader's analysis of the density", "program": "our DFT code", "known_error": "In our tests on over 100 crystals, our DFT code's and VASP's mean charges of an element differed by 0.01 e in the median, and by about 0.3 e at most, in perchlorates, where our DFT code's match a calculation with all the electrons."}, "notes": ["Sites are numbered by element in the order of the structure's list, and are given only where an element's atoms differ by 0.05 e or more.", "A Bader charge is not an oxidation state: in a salt it's usually smaller, and in an alloy it also counts how the atoms share the space.", "Our own script averages the atoms' charges, and gives any maximum of the density on a bond between two like atoms of a non-metal or metalloid to those atoms.", "Electrons between the atoms, as in an electride, count as an atom's unless the density has a maximum there.", "The remaining notes are on the crystal's structure and ground state.", "r²SCAN puts the magnetic metals Cr, Fe and Co too low in energy beside many of their compounds, so one that has been made can seem unstable, most of all where that element is among its competing phases.", "r²SCAN can give a metal moments that are too large, or that the real one lacks, and can choose the wrong order."], "structure": {"cell": {"a": 4.554, "b": 13.683, "c": 6.425}, "sites": [["Zr", "4k", 0, 0, 0.248], ["Zr", "8n", 0, 0.3325, 0.2491], ["Co", "2b", 0.5, 0, 0], ["Co", "4i", 0, 0.1656, 0], ["Co", "4j", 0, 0.1671, 0.5], ["Ru", "2c", 0.5, 0, 0.5]], "relaxed_in": "r²SCAN", "starting_structure": "a calculated one from the Alexandria database"}, "values": {"mean_charges_e": {"Zr": 1.38, "Co": -1.28, "Ru": -1.9}, "charges_of_unlike_sites_e": {"Co1": -1.22, "Co2": -1.38, "Co3": -1.22}, "mean_basin_volumes_Å3": {"Zr": 14.2, "Co": 18.4, "Ru": 23.0}}, "ground_state": {"method": "r²SCAN", "program": "our DFT code", "energy_above_hull_meV_per_atom": 7, "magnetic_order": "ferromagnetic"}, "run_times": {"this_property": ["Our DFT code, r²SCAN single point with Bader charges (12 atoms, 432 k-points, spin-polarised): 41 s on 16 vCPUs (AMD EPYC)."]}}